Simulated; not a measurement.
{"formula": "Ag3TeSe2", "space_group": "P2_1/m", "property": "plasma frequency and Fermi velocity", "method": {"name": "r²SCAN+rVV10", "program": "The DFT code and BoltzTraP2 26.3.1", "known_error": "In our tests on 28 metals, its plasma frequencies missed the measured ones by 13% in the median and were mostly too high, most of all in the magnets Fe and FeSn, at 1.7 and 2.6 times the measured."}, "notes": ["BoltzTraP2 interpolated the bands from 8230 irreducible k-points. The sums over the Fermi surface are at 300 K, without spin–orbit coupling. The plasma frequency is Drude's, unscreened. All electrons are taken to have one mean free path λ, which isn't calculated. Correlations that make electrons heavier are left out."], "structure": {"cell": {"a": 7.438, "b": 4.438, "c": 9.333, "beta": 108.77}, "sites": [["Ag", "2e", 0.0415, 0.25, 0.1105], ["Ag", "2e", 0.0646, 0.25, 0.4381], ["Ag", "2e", 0.4417, 0.25, 0.9015], ["Te", "2e", 0.7084, 0.25, 0.517], ["Se", "2e", 0.7249, 0.25, 0.1974], ["Se", "2e", 0.7584, 0.25, 0.8151]], "relaxed_in": "r²SCAN+rVV10", "starting_structure": "a calculated one from the Alexandria database"}, "values": {"plasma_frequency_eV": 2.47, "rms_fermi_velocity_1e5_m_per_s": 3.93, "resistivity_times_mean_free_path_1e-16_ohm_m2": 33.1, "lowest_plasma_frequency_eV": 1.37, "highest_plasma_frequency_eV": 3.61, "resistivity_times_mean_free_path_along_best_axis_1e-16_ohm_m2": 15.9, "resistivity_times_mean_free_path_along_worst_axis_1e-16_ohm_m2": 104}, "ground_state": {"method": "r²SCAN+rVV10", "program": "dft", "energy_above_hull_meV_per_atom": 68, "magnetic_order": "none"}, "notes_on_the_results": {"notes": ["The plasma frequency is 3.61 eV along b, 1.84 along c and 1.37 normal to the bc plane, with a root mean square of 2.47. On their own k-mesh, these sums have 0.37 states per eV and atom at the Fermi level.", "The resistivity times λ is 15.9 × 10⁻¹⁶ Ω m² along b, 55.3 at 2° from c and 104 at 2° from the normal to the bc plane, with a harmonic mean of 33.1.", "The remaining notes are on the crystal's structure and ground state.", "The crystal's relaxation began in space group P-1 with 12 atoms in the primitive cell, and ended within 0.03 Å of the higher symmetry of space group P2_1/m."]}, "run_times": {"this_property": ["r²SCAN+rVV10 single point with band energies, 21 runs (12 atoms, 168 k-points): from 24 s (bands at 146 k-points) to 61 s (bands at 901 k-points) on 16 vCPUs (AMD EPYC), summing to 16 min.", "BoltzTraP2, band interpolation and Boltzmann transport, 4 runs (12 atoms, 6 bands): from 2 s (146 irreducible k-points) to 35 s (2,701 irreducible k-points) on 4 vCPUs (AMD EPYC), summing to 45 s.", "BoltzTraP2, band interpolation and Boltzmann transport (12 atoms, 6 bands, 8,230 irreducible k-points): 2.7 min on 32 vCPUs (AMD EPYC).", "Together these used 5.7 vCPU-hours."]}}